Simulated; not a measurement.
{"formula": "CaY2S4", "space_group": "Pnma", "property": "point defect", "of": {"defect": "Cl on S's site", "site": ["S", "4c", 0.0288, 0.25, 0.8824]}, "method": {"name": "HSE06 supercell at one k-point, with the atoms held where r²SCAN left them after a search in PBEsol, and corrected for its size", "program": "VASP 6.6.1, with our DFT code for the band gap and the permittivities, and pydefect 0.10.1 for the correction"}, "notes": ["Only the nearest neighbours are listed, so longer bonds may be left out.", "The remaining notes are on the crystal's structure and ground state.", "The gap in r²SCAN is typically 20 to 30% too narrow, by our tests."], "caution": "Some of these results are doubtful; see the notes after them.", "structure": {"cell": {"a": 12.997, "b": 3.898, "c": 13.133}, "sites": [["Ca", "4c", 0.1298, 0.25, 0.0819], ["Y", "4c", 0.3541, 0.25, 0.2967], ["Y", "4c", 0.3917, 0.25, 0.9168], ["S", "4c", 0.0288, 0.25, 0.8824], ["S", "4c", 0.2442, 0.25, 0.4744], ["S", "4c", 0.2821, 0.25, 0.737], ["S", "4c", 0.4672, 0.25, 0.1173]], "relaxed_in": "r²SCAN", "starting_structure": "a calculated one from the Materials Project"}, "values": {"host_band_gap_eV": 2.47, "stable_charges": [1, 0], "further_charges_may_be_stable": true, "transition_levels": [{"charges": "+1/0", "above_valence_band_eV": 2.43, "below_conduction_band_eV": 0.03, "kind": "shallow donor"}]}, "ground_state": {"method": "r²SCAN", "program": "our DFT code", "energy_above_hull_meV_per_atom": 0, "magnetic_order": "none"}, "notes_on_the_results": {"notes": ["Charges from +1 to −1 were calculated, in a supercell of 84 atoms whose images lie 11.7 Å apart. There, at one mean-value k-point, away from Γ, VASP relaxed twelve defect structures with PBEsol, and then, with r²SCAN, the best at each charge that the defect held. A relaxation stops, often at its first step in the second functional, once it is predicted to gain under 4 meV more in the first or 8 meV in the second, and that gain is counted. One that runs out of steps may have up to 50 meV left. The size correction (after Kumagai and Oba) uses a static permittivity of 14.3 to 15.5 by axis. Of three sites it is on the one that is lowest at a charge of +1, by 0.16 and 0.18 eV in PBEsol. Its other charges were started only there, and on another site its levels may differ. Of the four sites that S has, only three were calculated.", "VASP then ran HSE06 on two of the defect's structures and on the perfect cell, with the atoms held. Those are the states that were stable in r²SCAN or might become so, and the hybrid hasn't tested any other charge. The valence-band top is the perfect cell's highest level, moved by r²SCAN's step from its k-point to the true top, and the gap of 2.5 eV is HSE06's by our DFT code.", "As the Fermi level rises through the gap, the defect's charge goes from +1 to 0. (+1/0) is shallow: no deeper state of its electron was found, and a hydrogen-like model with a calculated band mass of 0.51 free-electron masses binds it by roughly 0.032 eV. No negative state was found to be stable in the gap.", "Counting from the valence-band top, the study from r²SCAN's energies, in the same gap, has (+1/0) shallow, about 0.032 eV from the conduction-band bottom by a hydrogen-like model.", "At a charge of +1, it has 2 Y at 2.84 Å and 3 Ca at 3.01 to 3.08 Å, where S had 2 Y at 2.72 Å and 3 Ca at 2.88 to 2.93 Å.", "In HSE06 some of the charge is in a band at a charge of 0, so that state is left out.", "At a charge of −1 the extra electrons spread widely from each of the search's usual starting structures that settled in PBEsol, whose conduction band lies too low. So four distorted starting structures were relaxed again at a k-point where that band lies 0.66 eV higher. None gave a settled structure with those electrons localised in the gap. A DX centre isn't ruled out.", "These further numbers aren't settled. A state at a charge of 0 isn't counted, since some of the charge is in a band. If it is counted, then by HSE06's own states, at +1 and 0, (+1/0) lies 0.16 eV inside the conduction band. The energy of so spread an electron depends on the cell. At its one k-point, the perfect crystal's lowest empty level lies 0.34 eV above the conduction-band bottom, and the electron gains up to 0.07 eV by exchange with itself.", "A shallow level's depth isn't the hybrid's own, since the model takes its mass and permittivity from the study in r²SCAN. HSE06 often makes so wide a gap too narrow, by a few tenths of an eV or, in the widest, by over 2 eV, so levels may lie further from one edge or both than is given, and one just inside the true gap may be missed.", "The remaining notes are on the crystal's structure and ground state.", "Learned potentials relaxed some other structures of this formula and put them higher, and DFT didn't calculate them, so one may still be lower."], "on_the_method": {"known_error": "Twenty donors' levels were 0.13 eV from measured ones on average, but the eight deeper than 0.1 eV were 0.3 off and the worst 1.2."}}, "run_times": {"this_property": ["Our DFT code, r²SCAN single point (28 atoms, 20 k-points): 20 s on 4 vCPUs (AMD EPYC).", "Our DFT code, HSE06 single point (28 atoms, 24 k-points): 3.9 min on 32 vCPUs (AMD EPYC).", "Our DFT code, r²SCAN single point with band energies (28 atoms, 32 k-points, bands at 4 k-points): 10 s on 16 vCPUs (AMD EPYC).", "Our DFT code, r²SCAN DFPT Γ-point phonons, permittivity and Born charges with their ground state (28 atoms, 24 k-points, further k-points of its own for the field's response): 3.6 min on 16 vCPUs (AMD EPYC).", "pydefect, finite-size charge corrections, 12 runs: 2 to 4 s each on 4 vCPUs, summing to 33 s.", "Its runs, timed or not, include those on the perfect crystal, and the semilocal search for the defect's structures."]}}